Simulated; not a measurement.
{"formula": "K2Ce2PuSe6", "space_group": "C2/m", "property": "relaxed structure and formation energy", "method": {"name": "r²SCAN+rVV10", "program": "dft", "known_error": "On compounds of Pa to Cm in our tests, with or without rVV10, it missed over 50 measured formation enthalpies by 0.07 to 0.08 eV per atom and 147 volumes by 2.2% on average."}, "notes": ["A learned potential took the relaxation's first steps, and DFT finished it. No distortion of lower symmetry was looked for, except any that an order of spins or orbitals brings, so the crystal may be unstable against one.", "The values with spin–orbit coupling rest on a further run, with no atom moved and the spins started along c. All the others leave it out. With Pa to Cm we haven't tested the coupling's effect on the formation energy against measurement, and it can differ much between functionals and between programs.", "The hull is built from a list of measured and predicted phases of these elements, in the same method. Most of those were relaxed by a learned potential and then loosely by DFT, which in a few left the potential's cell as it was.", "In our tests the cohesive energies of Th to Cm missed by up to 1 eV per atom.", "The density takes Pu's mass number as 244.", "The states at the Fermi level are averaged over about 0.1 eV.", "A label such as Se1 counts that element's sites, in the structure's order.", "The formation energy is relative to bcc K, fcc Ce, distorted δ-Pu (not its usual form, antiferromagnetic in r²SCAN+rVV10, unlike the real metal) and trigonal Se.", "Our list of phases has no other structure of this formula, so none was compared.", "r²SCAN leaves the 4f electron of trivalent Ce at the Fermi level, which can make an insulator a metal. A partly filled 4f shell has several states in r²SCAN, and a calculation can end in one that is up to 0.1 eV per atom above the lowest.", "A partly filled 5f shell has several states in r²SCAN, and a calculation can end in one that is up to 0.1 eV per atom above the lowest, with another gap and another ranking of the magnetic orders.", "The moments on plutonium are the spins alone, without the orbital moment, which opposes the spin and is usually as large or larger. The real moments on plutonium, and their order, may be quite different, or they may vanish. With five 5f electrons plutonium's real moment is about 1 μB at most, and with six it is zero, so a larger spin here doesn't mean a larger real moment.", "Plutonium has no stable isotope, so this crystal is radioactive.", "r²SCAN+rVV10 can give a metal moments that are too large, or that the real one lacks, and can choose the wrong order.", "The moment on Ce is the spin alone, without the orbital moment, which opposes the spin and is usually larger."], "caution": "Some of these results are doubtful; see the notes after them.", "structure": {"cell": {"a": 7.397, "b": 12.827, "c": 7.981, "beta": 108.07}, "sites": [["K", "4g", 0, 0.1675, 0], ["Ce", "4h", 0, 0.334, 0.5], ["Pu", "2c", 0, 0, 0.5], ["Se", "4i", 0.2591, 0, 0.2941], ["Se", "8j", 0.2327, 0.1661, 0.7055]], "relaxed_in": "r²SCAN+rVV10", "before_relaxation": {"source": "a calculated one from the Alexandria database", "space_group": "C2/m", "cell": {"a": 7.432, "b": 12.857, "c": 8.146, "beta": 107.62}, "sites": [["K", "4g", 0, 0.1671, 0], ["Ce", "4h", 0, 0.3341, 0.5], ["Pu", "2c", 0, 0, 0.5], ["Se", "4i", 0.2637, 0, 0.2996], ["Se", "8j", 0.2317, 0.1673, 0.6997]]}}, "values": {"formation_energy_eV_per_atom": -1.888, "energy_above_hull_meV_per_atom": 38, "cohesive_energy_eV_per_atom": 4.66, "band_gap_eV": 0.0, "states_at_fermi_level_per_eV_per_atom": 1.27, "unenhanced_sommerfeld_coefficient_mJ_per_K2_per_mol_of_atoms": 3.0, "density_g_per_cm3": 4.96, "volume_Å3_per_atom": 32.73, "magnetic_order": "antiferromagnetic", "kind_of_order_is_decided_in_this_method": false, "net_moment_μB_per_formula_unit": 0.0, "formation_energy_with_spin_orbit_eV_per_atom": -1.889, "band_gap_with_spin_orbit_eV": 0.0, "states_at_fermi_level_with_spin_orbit_per_eV_per_atom": 1.28, "dimensions_of_bonding": 3, "is_polar": false, "nearest_neighbours_Å": {"Pu–Se": 2.89, "Ce–Se": 2.92, "K–Se": 3.32}, "neighbours": {"K": "6 Se (4 at 3.32 and 2 at 3.33 Å) [KSe₆ octahedron, angles 79 to 101°]", "Ce": "6 Se (2 at 2.92 and 4 at 2.93 Å) [CeSe₆ octahedron, angles 85 to 95°]", "Pu": "6 Se (2 at 2.89 and 4 at 2.91 Å) [PuSe₆ octahedron, angles 86 to 94°]", "Se1": "1 Pu at 2.89 Å, 2 Ce at 2.93 Å and 2 K at 3.32 Å", "Se2": "1 Pu at 2.91 Å, 2 Ce at 2.92 and 2.93 Å and 2 K at 3.32 and 3.33 Å"}, "lowest_mixture_of_other_formulas": [{"formula": "KCeSe2", "space_group": "R-3m", "share_of_atoms": 0.727, "formation_energy_eV_per_atom": -2.028, "structure_is_by_analogy": true}, {"formula": "PuSe2", "space_group": "P2_1/c", "share_of_atoms": 0.273, "formation_energy_eV_per_atom": -1.658, "structure_is_by_analogy": true}], "energy_above_that_mixture_meV_per_atom": 38}, "notes_on_the_results": {"notes": ["Through its 6 Se, Ce shares edges with 3 Ce and 3 Pu. Through its 6 Se, Pu shares edges with 6 Ce. That count leaves out K.", "The magnetic order is undecided, since the lowest states are too close to rank with confidence.", "In its magnetic order, a distortion strains the crystal by up to 0.4% and shifts atoms by up to 0.01 Å, which is averaged out in the structure that is given.", "Any gap is under 0.05 eV. Its Fermi level lies less than 0.1 eV below a gap of about 0.5 eV, with 2 holes between them for every 22 atoms. r²SCAN puts the filled 5f levels of plutonium too high and the empty ones too low, which can close a gap."]}, "run_times": {"relaxation_and_ground_state": ["The learned potential PET-OMat, first guess at the structure, which DFT may not use (11 atoms): 12 s on 4 vCPUs (AMD EPYC).", "r²SCAN+rVV10 single point (11 atoms, 3×3×3 k-mesh, spin-polarised): 11 min on 4 vCPUs (Intel Xeon).", "r²SCAN+rVV10 single point, 19 runs (spin-polarised): from 33 s (11 atoms, 96 k-points, light settings) to 37 min (44 atoms, 80 k-points) on 16 vCPUs, summing to 3.3 h.", "r²SCAN+rVV10 single point, 3 runs (22 atoms, spin-polarised): from 15 min (64 k-points, light settings) to 97 min (160 k-points) on 32 vCPUs (Intel Xeon), summing to 3.4 h.", "r²SCAN+rVV10 relaxation, 3 runs (11 atoms, spin-polarised): from 12 min (5×5×5 k-mesh, 7 steps) to 15 min (108 k-points, 5 steps) on 16 vCPUs, summing to 43 min.", "r²SCAN+rVV10 relaxation, 2 runs (22 atoms, spin-polarised, 6 steps): 2.3 h (60 k-points) and 4.4 h (160 k-points) on 32 vCPUs (Intel Xeon).", "r²SCAN+rVV10 relaxation, with its SCF unconverged, 4 runs (spin-polarised): from 4.3 min (11 atoms, 108 k-points) to 38 min (22 atoms, 160 k-points) on 16 vCPUs, summing to 61 min.", "r²SCAN+rVV10 single point, with its SCF unconverged, 2 runs (22 atoms, 160 k-points, spin-polarised): 48 to 63 min each on 16 vCPUs (Intel Xeon).", "r²SCAN+rVV10 single point with band energies, with its SCF unconverged, 2 runs (22 atoms, 160 k-points, bands at 215 k-points, spin-polarised): 26 to 33 min each on 16 vCPUs.", "r²SCAN+rVV10 single point with band energies (22 atoms, 160 k-points, bands at 215 k-points, spin-polarised): 63 min on 32 vCPUs (AMD EPYC).", "r²SCAN+rVV10 single point with density of states (22 atoms, 32 k-points, 256-point k-mesh for the density of states, spin-polarised): 43 min on 16 vCPUs (Intel Xeon).", "r²SCAN+rVV10+SOC single point with density of states, with its SCF unconverged (22 atoms, 32 k-points, 256-point k-mesh for the density of states): 70 min on 16 vCPUs (Intel Xeon).", "r²SCAN+rVV10+SOC single point with density of states (22 atoms, 32 k-points, 256-point k-mesh for the density of states): 88 min on 32 vCPUs (Intel Xeon).", "Together these used 560 vCPU-hours."]}}